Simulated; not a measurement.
{"formula": "Mg", "space_group": "P6_3/mmc", "property": "relaxed structure and ground state", "method": {"name": "revPBE", "program": "dft", "in_general": "The crystal is relaxed with density functional theory in a plane-wave PAW code, using revPBE, a GGA functional, with spin. DFT starts from a learned potential's guess (PET-MAD or PET-OMat) where that lies near the starting structure, and from the starting structure too where the guess goes far. A few collinear magnetic orders are tried wherever a moment survives, and the relaxation keeps the starting symmetry unless such an order lowers it. All this is at 0 K, for perfectly ordered crystals, without zero-point energy, spin–orbit coupling, a Hubbard U or long-range dispersion forces."}, "structure": {"cell": {"a": 3.224, "c": 5.236}, "sites": [["Mg", "2c", "1/3", "2/3", 0.25]], "relaxed_in": "revPBE", "starting_structure": "a measured one from the Crystallography Open Database", "before_relaxation": {"space_group": "P6_3/mmc", "cell": {"a": 3.209, "c": 5.21}, "sites": [["Mg", "2c", "1/3", "2/3", 0.25]]}}, "values": {"volume_Å3_per_atom": 23.56, "density_g_per_cm3": 1.71, "formation_energy_eV_per_atom": 0.0, "band_gap_eV": 0.0, "magnetic_order": "none"}, "measured": ["Measured at 298 K: a = 3.209 Å and c = 5.210 Å (Straumanis, Journal of Applied Physics, 1949; COD 9012001). The relaxed volume is 1.4% larger."], "notes_on_the_results": {"notes": ["Relaxed Mg: space group P6_3/mmc, 2 atoms in the primitive cell, 23.56 Å³ per atom, 1.71 g/cm³", "Neighbours: Mg has 12 Mg (6 at 3.21 and 6 at 3.22 Å) [anticuboctahedron].", "Formation energy: 0.000 eV per atom, from hcp Mg (space group P6_3/mmc).", "Magnetism: no moments survive from a start with parallel spins.", "Band gap (revPBE): none, so it is a metal. The density of states at the Fermi level, averaged over about 0.1 eV, is 0.43 per eV per atom."]}, "run_times": {"this_calculation": ["revPBE single point (2 atoms, 245 k-points, spin-polarised): 1 s on 4 vCPUs (AMD EPYC).", "revPBE relaxation, 2 runs (2 atoms): 3 s (2,560 k-points, 4 steps) and 7 s (5,733 k-points, 5 steps) on 4 vCPUs (AMD EPYC).", "revPBE single point with band energies (2 atoms, 1,152 k-points, bands at 326 k-points): 2 s on 4 vCPUs (AMD EPYC).", "Together these used 52 vCPU-seconds."]}}